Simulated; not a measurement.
{"formula": "Cs2Tb2NpSe6", "space_group": "C2/m", "property": "altermagnetism and spin splitting", "method": {"name": "r²SCAN+rVV10", "program": "Our DFT code (and our DFT code for the ground state's spin–orbit coupling)", "known_error": "Its classing of a given order agreed with a second analysis for all 137 antiferromagnets in our tests, so it is as sure as the calculated order and structure."}, "notes": ["The class leaves out the moments of the 4f electrons that are held in the core, and so holds only while those have no order of their own.", "The values leave out spin–orbit coupling.", "The remaining notes are on the crystal's structure and ground state.", "Tb is calculated as trivalent, with its 4f electrons held in the core, so their moment and levels are left out. Its PAW file is pslibrary's, regenerated with an added f projector that was set by agreement with VASP.", "A partly filled 5f shell has several states in r²SCAN, and a calculation can end in one that is up to 0.1 eV per atom above the lowest, with another gap and another ranking of the magnetic orders.", "The moments on neptunium are the spins alone, without the orbital moment, which opposes the spin and is usually as large or larger. The real moments on neptunium, and their order, may be quite different, or they may vanish.", "r²SCAN puts the filled 5f levels of neptunium too high and the empty ones too low, so the real gap may be much wider than r²SCAN's.", "With spin–orbit coupling a gap in r²SCAN+rVV10 is usually too narrow, so it needn't be nearer the real one than the gap without.", "r²SCAN+rVV10 can choose the wrong magnetic order, or give one to a crystal that really has none."], "structure": {"cell": {"a": 7.203, "b": 12.476, "c": 8.826, "beta": 106.13}, "sites": [["Cs", "4g", 0, 0.1687, 0], ["Tb", "4h", 0, 0.3333, 0.5], ["Np", "2c", 0, 0, 0.5], ["Se", "4i", 0.2664, 0, 0.3161], ["Se", "8j", 0.2272, 0.164, 0.6843]], "relaxed_in": "r²SCAN+rVV10", "starting_structure": "a calculated one from the Alexandria database"}, "values": {"is_altermagnet_without_4f_moments": false, "largest_spin_moment_within_a_sphere_without_4f_moments_μB": 3.05}, "ground_state": {"method": "r²SCAN+rVV10", "program": "Our DFT code, and our DFT code for spin–orbit coupling", "energy_above_hull_meV_per_atom": 1, "magnetic_order_without_4f_moments": "antiferromagnetic"}, "notes_on_the_results": {"notes": ["In the calculated order, spins are opposed in 2/3 of the Np–Np pairs at 7.20 Å and in none at 8.83 Å. The real crystal's pattern can be another.", "It isn't an altermagnet, since a translation takes one spin's atoms to the other's, which makes the two spins' bands the same at every k-point. None of the orders that were searched is one.", "The remaining notes are on the crystal's structure and ground state.", "The spins lie 7.2 Å or more apart and hardly couple, so they would be paramagnetic at all but the lowest temperatures.", "The earlier builds can't add it with PAW files that hold 4f electrons in the core. The runs started from the ground state's moments, but not from its filling of the f orbitals, and may have ended in another. The two runs' gaps are 1.33 eV with the coupling and 1.51 eV without it, and the gap that is given adds that change to the ground state's own. The run with the coupling was started afresh, and also from the state without it. The starts ended within 0.1 meV per atom of each other, and the first is given."]}}